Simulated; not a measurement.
{"series": "Pt adatoms at steps of Rh", "what_changes": "the step", "about": "These values are gathered from the members' own records, and the series may have further members that aren't given here. A pair of members is compared in the methods that have both. The methods disagree on it if two put it in opposite orders, each by more than any stated margin, and it's otherwise too close to tell if one is within that margin. Signs are counted likewise. A percentage is null where the mean size is within the margin. Agreement between methods doesn't show that they're right.", "quantities": [{"quantity": "barrier for hopping along the step's foot, in eV", "methods_and_checks": ["Plane-wave PAW in the DFT code. Sites and paths were searched on a learned potential that was corrected to each member's first method, and were converged in every semilocal one, while any hybrid's values are single points. The steps lie only four to six rows apart, and wider terraces weren't tried. That, the slab's thinness and its k-mesh can each move a small value by a large part of itself. A barrier for hopping is the highest saddle on the lowest route that was found from the adatom's lowest site to a copy of it, less that site's energy. Against 5 measured barriers along steps, r²SCAN+rVV10's median error is 35% (0.27 eV), and against 10 measured Ehrlich–Schwoebel barriers it is 0.15 eV (120% of their mean size), with 0.68 eV the worst. PBEsol's are 39% and 136%, and RPBE's 30% and 98%. Always guessing the median measured value would err by 18% and 0.05 eV (44%), so both miss our marks. It was noticed afterwards that one measured descent probably counts from a trap at the step's brink. Counted so, r²SCAN+rVV10's median error falls to 0.10 eV (85%), which still misses. Real steps have kinks, at which descent can be easier."], "members": [{"member": "a B step (with a triangular microfacet) of Rh(111)", "note": "Its own record lists a doubt.", "PBEsol": 0.837, "r²SCAN+rVV10": 0.802, "RPBE": 0.708}, {"member": "a close-packed step of Rh(100)", "note": "Its own record lists a doubt.", "PBEsol": 0.71, "r²SCAN+rVV10": 0.675, "RPBE": 0.591}, {"member": "an A step (with a square microfacet) of Rh(111)", "note": "Its own record lists a doubt.", "PBEsol": 0.71, "r²SCAN+rVV10": 0.666, "RPBE": 0.6}], "agreement": {"margin": 0.02, "all methods": {"on_each_member's_sign": {"agree": 3, "disagree": 0}, "on_each_pair's_order": {"agree": 2, "disagree": 0, "too_close_to_tell": 1}}, "r²SCAN+rVV10 against PBEsol": {"on_each_member's_sign": {"agree": 3, "disagree": 0}, "on_each_pair's_order": {"agree": 2, "disagree": 0, "too_close_to_tell": 1}, "mean_difference": -0.038, "mean_absolute_difference_as_percent_of_the_mean_size": 5.1, "mean_absolute_difference_in_changes_between_members_as_percent_of_their_mean_size": 7.1}, "RPBE against PBEsol": {"on_each_member's_sign": {"agree": 3, "disagree": 0}, "on_each_pair's_order": {"agree": 2, "disagree": 0, "too_close_to_tell": 1}, "mean_difference": -0.119, "mean_absolute_difference_as_percent_of_the_mean_size": 15.9, "mean_absolute_difference_in_changes_between_members_as_percent_of_their_mean_size": 15.0}}}, {"quantity": "Ehrlich–Schwoebel barrier, by a hop, in eV", "methods_and_checks": ["Plane-wave PAW in the DFT code. Sites and paths were searched on a learned potential that was corrected to each member's first method, and were converged in every semilocal one, while any hybrid's values are single points. The steps lie only four to six rows apart, and wider terraces weren't tried. That, the slab's thinness and its k-mesh can each move a small value by a large part of itself. An Ehrlich–Schwoebel barrier is the descent's saddle less that of the terrace's hop. Against 5 measured barriers along steps, r²SCAN+rVV10's median error is 35% (0.27 eV), and against 10 measured Ehrlich–Schwoebel barriers it is 0.15 eV (120% of their mean size), with 0.68 eV the worst. PBEsol's are 39% and 136%, and RPBE's 30% and 98%. Always guessing the median measured value would err by 18% and 0.05 eV (44%), so both miss our marks. It was noticed afterwards that one measured descent probably counts from a trap at the step's brink. Counted so, r²SCAN+rVV10's median error falls to 0.10 eV (85%), which still misses. Real steps have kinks, at which descent can be easier."], "members": [{"member": "a B step (with a triangular microfacet) of Rh(111)", "note": "Its own record lists a doubt.", "PBEsol": 0.339, "r²SCAN+rVV10": 0.356, "RPBE": 0.23}, {"member": "a close-packed step of Rh(100)", "note": "Its own record lists a doubt.", "PBEsol": 0.234, "r²SCAN+rVV10": 0.3, "RPBE": 0.14}, {"member": "an A step (with a square microfacet) of Rh(111)", "note": "Its own record lists a doubt.", "PBEsol": 0.337, "r²SCAN+rVV10": 0.332, "RPBE": 0.228}], "agreement": {"margin": 0.02, "all methods": {"on_each_member's_sign": {"agree": 3, "disagree": 0}, "on_each_pair's_order": {"agree": 2, "disagree": 0, "too_close_to_tell": 1}}, "r²SCAN+rVV10 against PBEsol": {"on_each_member's_sign": {"agree": 3, "disagree": 0}, "on_each_pair's_order": {"agree": 2, "disagree": 0, "too_close_to_tell": 1}, "mean_difference": 0.026, "mean_absolute_difference_as_percent_of_the_mean_size": 9.7, "mean_absolute_difference_in_changes_between_members_as_percent_of_their_mean_size": 67.6}, "RPBE against PBEsol": {"on_each_member's_sign": {"agree": 3, "disagree": 0}, "on_each_pair's_order": {"agree": 2, "disagree": 0, "too_close_to_tell": 1}, "mean_difference": -0.104, "mean_absolute_difference_as_percent_of_the_mean_size": 34.3, "mean_absolute_difference_in_changes_between_members_as_percent_of_their_mean_size": 14.3}}}, {"quantity": "Ehrlich–Schwoebel barrier, by exchange, in eV", "methods_and_checks": ["Plane-wave PAW in the DFT code. Sites and paths were searched on a learned potential that was corrected to each member's first method, and were converged in every semilocal one, while any hybrid's values are single points. The steps lie only four to six rows apart, and wider terraces weren't tried. That, the slab's thinness and its k-mesh can each move a small value by a large part of itself. An Ehrlich–Schwoebel barrier is the descent's saddle less that of the terrace's hop. Against 5 measured barriers along steps, r²SCAN+rVV10's median error is 35% (0.27 eV), and against 10 measured Ehrlich–Schwoebel barriers it is 0.15 eV (120% of their mean size), with 0.68 eV the worst. PBEsol's are 39% and 136%, and RPBE's 30% and 98%. Always guessing the median measured value would err by 18% and 0.05 eV (44%), so both miss our marks. It was noticed afterwards that one measured descent probably counts from a trap at the step's brink. Counted so, r²SCAN+rVV10's median error falls to 0.10 eV (85%), which still misses. Real steps have kinks, at which descent can be easier."], "members": [{"member": "a B step (with a triangular microfacet) of Rh(111)", "note": "Its own record lists a doubt.", "PBEsol": 0.237, "r²SCAN+rVV10": 0.189, "RPBE": 0.256}, {"member": "a close-packed step of Rh(100)", "note": "Its own record lists a doubt.", "PBEsol": 0.225, "r²SCAN+rVV10": 0.163, "RPBE": 0.235}, {"member": "an A step (with a square microfacet) of Rh(111)", "note": "Its own record lists a doubt.", "PBEsol": 0.238, "r²SCAN+rVV10": 0.193, "RPBE": 0.256}], "agreement": {"margin": 0.02, "all methods": {"on_each_member's_sign": {"agree": 3, "disagree": 0}, "on_each_pair's_order": {"agree": 0, "disagree": 0, "too_close_to_tell": 3}}, "r²SCAN+rVV10 against PBEsol": {"on_each_member's_sign": {"agree": 3, "disagree": 0}, "on_each_pair's_order": {"agree": 0, "disagree": 0, "too_close_to_tell": 3}, "mean_difference": -0.0517, "mean_absolute_difference_as_percent_of_the_mean_size": 22.1, "mean_absolute_difference_in_changes_between_members_as_percent_of_their_mean_size": null}, "RPBE against PBEsol": {"on_each_member's_sign": {"agree": 3, "disagree": 0}, "on_each_pair's_order": {"agree": 0, "disagree": 0, "too_close_to_tell": 3}, "mean_difference": 0.0157, "mean_absolute_difference_as_percent_of_the_mean_size": 6.7, "mean_absolute_difference_in_changes_between_members_as_percent_of_their_mean_size": null}}}, {"quantity": "energy at the step's foot, from the terrace, in eV", "methods_and_checks": ["Plane-wave PAW in the DFT code. Sites and paths were searched on a learned potential that was corrected to each member's first method, and were converged in every semilocal one, while any hybrid's values are single points. The steps lie only four to six rows apart, and wider terraces weren't tried. That, the slab's thinness and its k-mesh can each move a small value by a large part of itself. It is negative where the step's foot binds the adatom more strongly than the terrace does. It wasn't checked against measurements."], "members": [{"member": "a B step (with a triangular microfacet) of Rh(111)", "note": "Its own record lists a doubt.", "PBEsol": -1.059, "r²SCAN+rVV10": -1.013, "RPBE": -0.765}, {"member": "a close-packed step of Rh(100)", "note": "Its own record lists a doubt.", "PBEsol": -0.433, "r²SCAN+rVV10": -0.383, "RPBE": -0.265}, {"member": "an A step (with a square microfacet) of Rh(111)", "note": "Its own record lists a doubt.", "PBEsol": -1.234, "r²SCAN+rVV10": -1.188, "RPBE": -0.926}], "agreement": {"margin": 0.02, "all methods": {"on_each_member's_sign": {"agree": 3, "disagree": 0}, "on_each_pair's_order": {"agree": 3, "disagree": 0}}, "r²SCAN+rVV10 against PBEsol": {"on_each_member's_sign": {"agree": 3, "disagree": 0}, "on_each_pair's_order": {"agree": 3, "disagree": 0}, "mean_difference": 0.0473, "mean_absolute_difference_as_percent_of_the_mean_size": 5.2, "mean_absolute_difference_in_changes_between_members_as_percent_of_their_mean_size": 0.5}, "RPBE against PBEsol": {"on_each_member's_sign": {"agree": 3, "disagree": 0}, "on_each_pair's_order": {"agree": 3, "disagree": 0}, "mean_difference": 0.257, "mean_absolute_difference_as_percent_of_the_mean_size": 28.2, "mean_absolute_difference_in_changes_between_members_as_percent_of_their_mean_size": 17.5}}}, {"quantity": "adsorption energy at the step's foot, in eV", "methods_and_checks": ["Plane-wave PAW in the DFT code. Sites and paths were searched on a learned potential that was corrected to each member's first method, and were converged in every semilocal one, while any hybrid's values are single points. The steps lie only four to six rows apart, and wider terraces weren't tried. That, the slab's thinness and its k-mesh can each move a small value by a large part of itself. An adsorption energy is from the clean slab and the free atom, and is negative where the atom binds. Against 26 measured adsorption energies of metal atoms, nearly all on metals, r²SCAN+rVV10's median error is 26% (0.53 eV; always guessing the measured median gives 15%), and it binds too strongly in 21. That misses our mark of 10%."], "members": [{"member": "a B step (with a triangular microfacet) of Rh(111)", "note": "Its own record lists a doubt.", "PBEsol": -6.234, "r²SCAN+rVV10": -5.953, "RPBE": -4.77}, {"member": "a close-packed step of Rh(100)", "note": "Its own record lists a doubt.", "PBEsol": -6.429, "r²SCAN+rVV10": -6.145, "RPBE": -4.96}, {"member": "an A step (with a square microfacet) of Rh(111)", "note": "Its own record lists a doubt.", "PBEsol": -6.435, "r²SCAN+rVV10": -6.142, "RPBE": -4.96}], "agreement": {"margin": 0.02, "all methods": {"on_each_member's_sign": {"agree": 3, "disagree": 0}, "on_each_pair's_order": {"agree": 2, "disagree": 0, "too_close_to_tell": 1}}, "r²SCAN+rVV10 against PBEsol": {"on_each_member's_sign": {"agree": 3, "disagree": 0}, "on_each_pair's_order": {"agree": 2, "disagree": 0, "too_close_to_tell": 1}, "mean_difference": 0.286, "mean_absolute_difference_as_percent_of_the_mean_size": 4.5, "mean_absolute_difference_in_changes_between_members_as_percent_of_their_mean_size": 6.0}, "RPBE against PBEsol": {"on_each_member's_sign": {"agree": 3, "disagree": 0}, "on_each_pair's_order": {"agree": 2, "disagree": 0, "too_close_to_tell": 1}, "mean_difference": 1.47, "mean_absolute_difference_as_percent_of_the_mean_size": 23.1, "mean_absolute_difference_in_changes_between_members_as_percent_of_their_mean_size": 5.5}}}]}